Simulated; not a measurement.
{"formula": "Zr2Ni2P3", "space_group": "C2/m", "property": "relaxed structure and formation energy", "method": {"name": "r²SCAN", "program": "dft", "known_error": "On compounds other than oxides and halides in our tests, it missed measured formation enthalpies by 0.06 eV per atom and volumes by 1.6% on average. Its competing phases and elements may have used any of our builds. Put on one zero, their energies agreed within 0.13 meV per atom in nine of ten, but about one magnetic run in fifty ended in another state."}, "notes": ["A learned potential took the relaxation's first steps, and DFT finished it. No distortion of lower symmetry was looked for, except any that an order of spins or orbitals brings, so the crystal may be unstable against one.", "The hull is built from a list of measured and predicted phases of these elements, in the same method. Most of those were relaxed by a learned potential and then loosely by DFT, which in a few left the potential's cell as it was.", "In our tests the cohesive energies of 22 transition metals missed by 0.4 eV per atom on average, and a compound carries its elements' errors in proportion.", "The states at the Fermi level are averaged over about 0.1 eV.", "A label such as Zr1 counts that element's sites, in the structure's order.", "The formation energy is relative to ω-Zr (lower in r²SCAN than its usual form), ferromagnetic fcc Ni and black P (measured enthalpies usually start from red P or else from white P, which lies higher).", "Our list of phases has no other structure of this formula, so none was compared."], "structure": {"cell": {"a": 13.453, "b": 3.659, "c": 10.34, "beta": 124.09}, "sites": [["Zr", "4i", 0.1023, 0, 0.4492], ["Zr", "4i", 0.2384, 0, 0.8471], ["Ni", "4i", 0.0902, 0, 0.164], ["Ni", "4i", 0.4516, 0, 0.1862], ["P", "4i", 0.1073, 0, 0.9634], ["P", "4i", 0.3374, 0, 0.6874], ["P", "4i", 0.4098, 0, 0.3643]], "relaxed_in": "r²SCAN", "before_relaxation": {"source": "a calculated one from the Alexandria database", "space_group": "C2/m", "cell": {"a": 13.496, "b": 3.681, "c": 10.403, "beta": 124.29}, "sites": [["Zr", "4i", 0.1023, 0, 0.4489], ["Zr", "4i", 0.2376, 0, 0.8466], ["Ni", "4i", 0.091, 0, 0.164], ["Ni", "4i", 0.4513, 0, 0.1868], ["P", "4i", 0.1077, 0, 0.9635], ["P", "4i", 0.3366, 0, 0.6865], ["P", "4i", 0.4091, 0, 0.3656]]}}, "values": {"formation_energy_eV_per_atom": -1.141, "energy_above_hull_meV_per_atom": 30, "cohesive_energy_eV_per_atom": 5.55, "band_gap_eV": 0.0, "states_at_fermi_level_per_eV_per_atom": 0.36, "unenhanced_sommerfeld_coefficient_mJ_per_K2_per_mol_of_atoms": 0.86, "density_g_per_cm3": 6.19, "volume_Å3_per_atom": 15.06, "magnetic_order": "none", "dimensions_of_bonding": 3, "is_polar": false, "nearest_neighbours_Å": {"Ni–P": 2.21, "Zr–P": 2.63}, "neighbours": {"Zr1": "7 P at 2.70 to 2.88 Å, 3 Ni (1 at 2.86 and 2 at 2.95 Å) and 4 Zr (1 at 3.44, 1 at 3.45 and 2 at 3.66 Å) [1 more P at 3.56 Å]", "Zr2": "6 P (3 at 2.63, 1 at 2.64 and 2 at 2.69 Å), 5 Ni (4 at 3.00 and 1 at 3.04 Å) and 5 Zr (1 at 3.44, 2 at 3.51 and 2 at 3.66 Å) [ZrP₆ octahedron, angles 84 to 96°]", "Ni1": "4 P (2 at 2.21 and 2 at 2.23 Å), 3 Ni (2 at 2.71 and 1 at 2.86 Å) and 3 Zr (1 at 2.86 and 2 at 3.00 Å) [NiP₄ tetrahedron, angles 99 to 114°]", "Ni2": "4 P (1 at 2.21, 2 at 2.23 and 1 at 2.37 Å), 2 Ni at 2.71 Å and 5 Zr (2 at 2.95, 2 at 3.00 and 1 at 3.04 Å) [NiP₄ tetrahedron, angles 103 to 115°]", "P1": "4 Ni (2 at 2.21 and 2 at 2.23 Å) and 3 Zr at 2.63 Å", "P2": "3 Ni (2 at 2.23 and 1 at 2.37 Å) and 4 Zr (1 at 2.64, 2 at 2.70 and 1 at 2.71 Å)", "P3": "1 Ni at 2.21 Å, 1 P at 2.48 Å and 6 Zr (2 at 2.69, 2 at 2.73 and 2 at 2.88 Å)"}, "lowest_mixture_of_other_formulas": [{"formula": "Zr2Ni3P3", "space_group": "Pnma", "share_of_atoms": 0.686, "formation_energy_eV_per_atom": -1.135, "structure_is_from": "the Materials Project"}, {"formula": "ZrP", "space_group": "P6_3/mmc", "share_of_atoms": 0.229, "formation_energy_eV_per_atom": -1.557, "structure_is_from": "the Materials Project"}, {"formula": "NiP2", "space_group": "Pnnm", "share_of_atoms": 0.086, "formation_energy_eV_per_atom": -0.436, "structure_is_by_analogy": true}], "energy_above_that_mixture_meV_per_atom": 30}, "notes_on_the_results": {"notes": ["Through its 7 P, Zr1 shares faces with 4 Zr, edges with 5 Zr and 3 Ni, and corners with 6 Zr and 7 Ni. Through its 6 P, Zr2 shares a face with 1 Zr, edges with 5 Zr and 5 Ni, and corners with 6 Zr (Zr–P–Zr 136 to 144°) and 7 Ni. Through its 4 P, Ni1 shares edges with 3 Zr and 3 Ni, and corners with 8 Zr and 4 Ni (Ni–P–Ni 110 to 118°). Through its 4 P, Ni2 shares edges with 5 Zr and 2 Ni, and corners with 6 Zr and 4 Ni (Ni–P–Ni 110 to 118°).", "The relaxed crystal is itself among the listed phases, one from Alexandria.", "No lower state came from starting with parallel or opposed spins."]}, "run_times": {"relaxation_and_ground_state": ["The learned potential PET-OMat, first guess at the structure, which DFT may not use (14 atoms): 12 s on 4 vCPUs (Intel Xeon).", "r²SCAN single point, 3 runs (14 atoms): from 16 s (144 k-points, light settings) to 20 s (54 k-points, spin-polarised) on 4 vCPUs (AMD EPYC), summing to 53 s.", "r²SCAN single point, 9 runs: from 9 s (14 atoms, 144 k-points, spin-polarised, light settings) to 32 s (28 atoms, 72 k-points, spin-polarised, light settings) on 16 vCPUs (AMD EPYC), summing to 2.2 min.", "r²SCAN relaxation (14 atoms, 180 k-points, 6 steps): 17 s on 16 vCPUs (AMD EPYC).", "r²SCAN single point with band energies (14 atoms, 216 k-points, bands at 315 k-points): 26 s on 16 vCPUs (AMD EPYC).", "Together these used 52 vCPU-minutes."]}}